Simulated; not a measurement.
{"formula": "GeAs4Te7", "space_group": "P-3m1", "property": "Seebeck coefficient against doping and temperature", "of": {"carriers": "electrons"}, "method": {"name": "Boltzmann equation at a constant relaxation time, on HSE06's bands with spin–orbit coupling, as our own script fitted them to its levels and r²SCAN's", "program": "The DFT code and BoltzTraP2 26.3.1", "known_error": "In our tests on five undoped semimetals at 300 K, it had the wrong sign in two, and missed the measured coefficients by 8 to 79 μV/K, while it gave another, Fe₂VAl, a false gap of about 1 eV. In later tests with the DFT code on ScAs and WSi₂, whose bands overlap by over 1 eV, it had the right signs, and missed their small coefficients by up to 7 μV/K. In our tests on 16 doped crystals with gaps under 1 eV in r²SCAN, it missed 66 measured coefficients by 20 μV/K in the median, and nine in ten by under 70."}, "notes": ["BoltzTraP2 interpolated the bands from 170 k-points that symmetry leaves distinct, and misses further points near the edges by about 20 meV.", "Each mass is that of one parabolic band with as many electrons and the same conductivity or Seebeck coefficient. Those are of the electrons alone, and count the undoped crystal's own among them.", "While one sign of carrier conducts, the coefficient depends on how the relaxation time changes with energy, and not on its length. The second set of values has scattering in proportion to the density of states, which in doped crystals missed measurements by more, nearly always falling short, and sometimes had the wrong sign.", "Doping only moves the Fermi level in the static crystal's bands, which is crude at 10²¹ per cm³. Phonon drag and polarons are left out, and whether the crystal can be so doped or so heated isn't calculated.", "The remaining notes are on the crystal's structure and ground state.", "The ground state's two gaps alone don't show whether spin–orbit coupling has inverted the bands.", "With spin–orbit coupling a gap in r²SCAN+rVV10 is usually too narrow, unless the bands are inverted, so it needn't be nearer the real one than the gap without."], "caution": "Some of these results are doubtful; see the notes after them.", "values": {"seebeck_coefficient_microvolt_per_K": null}, "structure": {"cell": {"a": 4.076, "c": 23.176}, "sites": [["Ge", "1a", 0, 0, 0], ["As", "2d", "1/3", "2/3", 0.1556], ["As", "2d", "1/3", "2/3", 0.421], ["Te", "1b", 0, 0, 0.5], ["Te", "2c", 0, 0, 0.223], ["Te", "2d", "1/3", "2/3", 0.6472], ["Te", "2d", "1/3", "2/3", 0.9247]], "relaxed_in": "r²SCAN+rVV10", "starting_structure": "a calculated one from the Materials Project"}, "ground_state": {"method": "r²SCAN+rVV10", "program": "dft", "energy_above_hull_meV_per_atom": 21, "magnetic_order": "none"}, "notes_on_the_results": {"notes": ["The interpolation misses further points near the edges by about 20 meV, which is more than our check allows. So the figures are only a guide, and aren't counted as this crystal's values.", "The bands are r²SCAN's, corrected by a fit to HSE06's own levels at 46 k-points. Near the edges the fit misses a point that is left out of it by about 7 meV, on average.", "The bands have a gap of 0.29 eV, against a gap of 0.13 eV in r²SCAN with spin–orbit coupling. HSE06 was made self-consistent on a thin k-mesh, which can widen a narrow gap by about 0.05 eV.", "Within 0.3 eV of their bottom, the conduction bands have minima at A (one valley), at a point near k = (0.07, 0, 0.29) (6 valleys, 0.11 eV higher), at a point near k = (0.09, 0.09, 0.5) (6 valleys, 0.17 eV higher) and at Γ (one valley, 0.26 eV higher). Here k is in the reciprocal axes of the conventional cell. Valleys with a barrier of under 15 meV between them count as one.", "In so long a cell, one of the valleys that are listed at Γ and A may be only another's fold along c.", "The undoped crystal's own electrons and holes change the coefficient by 10 μV/K or more up to 10¹⁹ per cm³ at 600 K and up to 10²⁰ at 900 K, and the second set's often at heavier doping and lower temperature too. Those values hang on the gap, and on giving electrons and holes the same relaxation time.", "The undoped values hang on the gap, and the coefficient above all on the assumption that electrons and holes have the same relaxation time. At 300, 600 and 900 K the two sets disagree even in its sign, so the bands alone don't settle it. At 300 K they hold only for a perfect crystal, since a real one's defects can outnumber so few carriers.", "The values without an axis are for grains of all orientations side by side. It can conduct under 5% as well along c as it does at best, so the coefficient there is of little use, and a few carriers of the other sign can set it.", "The highest power factor is sought among the dopings of 10¹⁷ to 10²¹ per cm³ that give the coefficient the carriers' own sign, and leave the Fermi level within 0.5 eV of the gap. At 600 and 900 K it is still rising at one of those limits. At 300 and 600 K its coefficient is under 100 μV/K in size, so the carriers' own conduction of heat would leave a poor thermoelectric.", "The remaining notes are on the crystal's structure and ground state.", "In r²SCAN+rVV10, a gap as narrow as this crystal's is often half the real one, or less."]}, "run_times": {"this_property": ["r²SCAN single point, 2 runs (12 atoms): 7 s (36 k-points) and 11 s (144 k-points) on 4 vCPUs (AMD EPYC).", "r²SCAN single point with band energies, 4 runs (12 atoms, 144 k-points): from 9 s (bands at 85 k-points) to 16 s (bands at 107 k-points) on 16 vCPUs (AMD EPYC), summing to 51 s.", "r²SCAN single point with band energies (12 atoms, 144 k-points, bands at 29 k-points): 12 s on 4 vCPUs (AMD EPYC).", "r²SCAN+SOC single point with band energies, 7 runs (12 atoms, 98 k-points): from 16 s (bands at 4 k-points) to 1.8 min (bands at 53 k-points) on 16 vCPUs (AMD EPYC), summing to 5.0 min.", "Gaussian-process model of a hybrid's correction to the bands, 4 runs: 1 to 2 s each on 4 vCPUs, summing to 5 s.", "HSE06+SOC single point with band energies, 6 runs (12 atoms, 16 k-points, light settings): from 96 s (bands at 6 k-points) to 2.2 min (bands at 9 k-points) on 32 vCPUs (AMD EPYC), summing to 11 min.", "BoltzTraP2, band interpolation and Boltzmann transport (12 atoms, 13 bands, 170 irreducible k-points): 9 s on 4 vCPUs (Intel Xeon).", "BoltzTraP2, band interpolation and search for valleys (12 atoms, 13 bands, 170 irreducible k-points): 5 s on 4 vCPUs (Intel Xeon).", "Together these used 7.5 vCPU-hours."]}}